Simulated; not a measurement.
{"series": "Ions by the loss of NH2 from Ti(NH2)X, in the gas", "what_changes": "the ligand X", "about": "These values are gathered from the members' own records, and the series may have further members that aren't given here. A pair of members is compared in the methods that have both. The methods disagree on it if two put it in opposite orders, each by more than any stated margin, and it's otherwise too close to tell if one is within that margin. Signs are counted likewise. A percentage is null where the mean size is within the margin. Agreement between methods doesn't show that they're right.", "quantities": [{"quantity": "the threshold at 0 K of dissociative attachment, with the electron on what is lost, in eV", "methods_and_checks": ["A threshold is the least energy that an electron has to bring for the parts at rest, with no barrier or resonance calculated, and a negative one means that the step gives out energy. Single points in PySCF, in a triple-zeta basis with diffuse functions (quadruple zeta for CCSD(T)), on ωB97X-D3(BJ) structures, with a shared spin–orbit shift and, unless the value is vertical, zero-point energy. A member may never have been made. Each ion has the lowest form that any start reached. Other isomers weren't searched for, and may lie lower. Thresholds of attachment aren't checked against measurements."], "members": [{"member": "e⁻ + TiCp(NH2) → TiCp + NH2⁻ (X = Cp)", "note": "The doublet of TiCp lies too close to its quartet to be sure of its spin.", "ωB97M-V": 3.6, "PBE0-D3(BJ)": 3.6, "r²SCAN-D4": 3.63, "B2GP-PLYP-D3(BJ)": 3.6, "CCSD(T)": 3.62}, {"member": "e⁻ + TiF(NH2) → TiF + NH2⁻ (X = F)", "ωB97M-V": 3.33, "PBE0-D3(BJ)": 3.37, "r²SCAN-D4": 3.41, "B2GP-PLYP-D3(BJ)": 3.4, "CCSD(T)": 3.47}, {"member": "e⁻ + TiCl(NH2) → TiCl + NH2⁻ (X = Cl)", "ωB97M-V": 3.36, "PBE0-D3(BJ)": 3.38, "r²SCAN-D4": 3.4, "B2GP-PLYP-D3(BJ)": 3.41, "CCSD(T)": 3.48}, {"member": "e⁻ + Ti(NH2)2 → Ti(NH2) + NH2⁻ (X = NH2, amido)", "ωB97M-V": 3.36, "PBE0-D3(BJ)": 3.39, "r²SCAN-D4": 3.43, "B2GP-PLYP-D3(BJ)": 3.42, "CCSD(T)": 3.48}, {"member": "e⁻ + Ti(NH2)(NMe2) → Ti(NMe2) + NH2⁻ (X = NMe2, dimethylamido)", "note": "Ti(NH2)(NMe2) keeps 1 imaginary mode, of up to 124i cm⁻¹, which pushing the atoms that way didn't remove. The doublet of Ti(NMe2) lies too close to its quartet to be sure of its spin.", "ωB97M-V": 3.38, "PBE0-D3(BJ)": 3.43, "r²SCAN-D4": 3.48, "B2GP-PLYP-D3(BJ)": 3.46, "CCSD(T)": 3.52}], "agreement": {"margin": 0.05, "all methods": {"on_each_member's_sign": {"agree": 5, "disagree": 0}, "on_each_pair's_order": {"agree": 4, "disagree": 0, "too_close_to_tell": 6}}, "PBE0-D3(BJ) against ωB97M-V": {"on_each_member's_sign": {"agree": 5, "disagree": 0}, "on_each_pair's_order": {"agree": 4, "disagree": 0, "too_close_to_tell": 6}, "mean_difference": 0.028, "mean_absolute_difference_as_percent_of_the_mean_size": 0.8, "mean_absolute_difference_in_changes_between_members_as_percent_of_their_mean_size": 21.4}, "r²SCAN-D4 against ωB97M-V": {"on_each_member's_sign": {"agree": 5, "disagree": 0}, "on_each_pair's_order": {"agree": 4, "disagree": 0, "too_close_to_tell": 6}, "mean_difference": 0.064, "mean_absolute_difference_as_percent_of_the_mean_size": 1.9, "mean_absolute_difference_in_changes_between_members_as_percent_of_their_mean_size": 32.1}, "B2GP-PLYP-D3(BJ) against ωB97M-V": {"on_each_member's_sign": {"agree": 5, "disagree": 0}, "on_each_pair's_order": {"agree": 4, "disagree": 0, "too_close_to_tell": 6}, "mean_difference": 0.052, "mean_absolute_difference_as_percent_of_the_mean_size": 1.5, "mean_absolute_difference_in_changes_between_members_as_percent_of_their_mean_size": 32.1}, "CCSD(T) against ωB97M-V": {"on_each_member's_sign": {"agree": 5, "disagree": 0}, "on_each_pair's_order": {"agree": 4, "disagree": 0, "too_close_to_tell": 6}, "mean_difference": 0.108, "mean_absolute_difference_as_percent_of_the_mean_size": 3.2, "mean_absolute_difference_in_changes_between_members_as_percent_of_their_mean_size": 46.4}}}, {"quantity": "the threshold at 0 K of dissociative ionisation, in eV", "methods_and_checks": ["A threshold is the least energy that an electron has to bring for the parts at rest, with no barrier or resonance calculated, and a negative one means that the step gives out energy. Single points in PySCF, in a triple-zeta basis with diffuse functions (quadruple zeta for CCSD(T)), on ωB97X-D3(BJ) structures, with a shared spin–orbit shift and, unless the value is vertical, zero-point energy. A member may never have been made. Each ion has the lowest form that any start reached. Other isomers weren't searched for, and may lie lower. The check that follows covers only the members that are marked as within it. On 16 measured thresholds of dissociative ionisation (of halomethanes, three hydrides and three carbonyls), ωB97M-V is off by a mean of 0.25 eV (2.1%), which passes the limit of 3% that was set beforehand, as do its trends."], "members": [{"member": "e⁻ + TiCp(NH2) → TiCp⁺ + NH2 + 2 e⁻ (X = Cp)", "ωB97M-V": 9.69, "PBE0-D3(BJ)": 9.64, "r²SCAN-D4": 9.7, "B2GP-PLYP-D3(BJ)": 9.77, "CCSD(T)": 9.92}, {"member": "e⁻ + TiF(NH2) → TiF⁺ + NH2 + 2 e⁻ (X = F)", "ωB97M-V": 10.82, "PBE0-D3(BJ)": 10.91, "r²SCAN-D4": 11.08, "B2GP-PLYP-D3(BJ)": 10.93, "CCSD(T)": 11.12}, {"member": "e⁻ + TiCl(NH2) → TiCl⁺ + NH2 + 2 e⁻ (X = Cl)", "ωB97M-V": 10.94, "PBE0-D3(BJ)": 10.98, "r²SCAN-D4": 11.11, "B2GP-PLYP-D3(BJ)": 11.01, "CCSD(T)": 11.2}, {"member": "e⁻ + Ti(NH2)2 → Ti(NH2)⁺ + NH2 + 2 e⁻ (X = NH2, amido)", "ωB97M-V": 10.19, "PBE0-D3(BJ)": 10.23, "r²SCAN-D4": 10.36, "B2GP-PLYP-D3(BJ)": 10.28, "CCSD(T)": 10.49}, {"member": "e⁻ + Ti(NH2)(NMe2) → Ti(NMe2)⁺ + NH2 + 2 e⁻ (X = NMe2, dimethylamido)", "note": "Ti(NH2)(NMe2) keeps 1 imaginary mode, of up to 124i cm⁻¹, which pushing the atoms that way didn't remove. In B2GP-PLYP-D3(BJ), Ti(NMe2)⁺ slid away from the electronic state that it started in.", "ωB97M-V": 9.86, "PBE0-D3(BJ)": 9.86, "r²SCAN-D4": 9.87, "B2GP-PLYP-D3(BJ)": 9.99, "CCSD(T)": 10.16}], "agreement": {"margin": 0.05, "all methods": {"on_each_member's_sign": {"agree": 5, "disagree": 0}, "on_each_pair's_order": {"agree": 9, "disagree": 0, "too_close_to_tell": 1}}, "PBE0-D3(BJ) against ωB97M-V": {"on_each_member's_sign": {"agree": 5, "disagree": 0}, "on_each_pair's_order": {"agree": 10, "disagree": 0}, "mean_difference": 0.024, "mean_absolute_difference_as_percent_of_the_mean_size": 0.4, "mean_absolute_difference_in_changes_between_members_as_percent_of_their_mean_size": 9.2}, "r²SCAN-D4 against ωB97M-V": {"on_each_member's_sign": {"agree": 5, "disagree": 0}, "on_each_pair's_order": {"agree": 9, "disagree": 0, "too_close_to_tell": 1}, "mean_difference": 0.124, "mean_absolute_difference_as_percent_of_the_mean_size": 1.2, "mean_absolute_difference_in_changes_between_members_as_percent_of_their_mean_size": 19.1}, "B2GP-PLYP-D3(BJ) against ωB97M-V": {"on_each_member's_sign": {"agree": 5, "disagree": 0}, "on_each_pair's_order": {"agree": 10, "disagree": 0}, "mean_difference": 0.096, "mean_absolute_difference_as_percent_of_the_mean_size": 0.9, "mean_absolute_difference_in_changes_between_members_as_percent_of_their_mean_size": 4.3}, "CCSD(T) against ωB97M-V": {"on_each_member's_sign": {"agree": 5, "disagree": 0}, "on_each_pair's_order": {"agree": 10, "disagree": 0}, "mean_difference": 0.278, "mean_absolute_difference_as_percent_of_the_mean_size": 2.7, "mean_absolute_difference_in_changes_between_members_as_percent_of_their_mean_size": 5.2}}}, {"quantity": "the threshold at 0 K of dissociative attachment, with the electron on what remains, in eV", "methods_and_checks": ["A threshold is the least energy that an electron has to bring for the parts at rest, with no barrier or resonance calculated, and a negative one means that the step gives out energy. Single points in PySCF, in a triple-zeta basis with diffuse functions (quadruple zeta for CCSD(T)), on ωB97X-D3(BJ) structures, with a shared spin–orbit shift and, unless the value is vertical, zero-point energy. A member may never have been made. Each ion has the lowest form that any start reached. Other isomers weren't searched for, and may lie lower. Thresholds of attachment aren't checked against measurements."], "members": [{"member": "e⁻ + TiCp(NH2) → TiCp⁻ + NH2 (X = Cp)", "note": "The methods disagree on the spin of TiCp⁻: the quintet is lower in PBE0-D3(BJ) and r²SCAN-D4, by up to 0.15 eV. The relaxed TiCp⁻ is taken as the triplet in every method. In r²SCAN-D4, TiCp⁻ slid away from the electronic state that it started in.", "ωB97M-V": 3.74, "PBE0-D3(BJ)": 3.81, "r²SCAN-D4": 3.78, "B2GP-PLYP-D3(BJ)": 3.81, "CCSD(T)": 3.75}, {"member": "e⁻ + TiF(NH2) → TiF⁻ + NH2 (X = F)", "ωB97M-V": 3.03, "PBE0-D3(BJ)": 3.11, "r²SCAN-D4": 3.22, "B2GP-PLYP-D3(BJ)": 3.13, "CCSD(T)": 3.11}, {"member": "e⁻ + TiCl(NH2) → TiCl⁻ + NH2 (X = Cl)", "ωB97M-V": 2.86, "PBE0-D3(BJ)": 2.95, "r²SCAN-D4": 3.05, "B2GP-PLYP-D3(BJ)": 2.92, "CCSD(T)": 2.91}, {"member": "e⁻ + Ti(NH2)2 → Ti(NH2)⁻ + NH2 (X = NH2, amido)", "ωB97M-V": 3.31, "PBE0-D3(BJ)": 3.37, "r²SCAN-D4": 3.49, "B2GP-PLYP-D3(BJ)": 3.39, "CCSD(T)": 3.35}, {"member": "e⁻ + Ti(NH2)(NMe2) → Ti(NMe2)⁻ + NH2 (X = NMe2, dimethylamido)", "note": "Ti(NH2)(NMe2) keeps 1 imaginary mode, of up to 124i cm⁻¹, which pushing the atoms that way didn't remove.", "ωB97M-V": 3.28, "PBE0-D3(BJ)": 3.4, "r²SCAN-D4": 3.53, "B2GP-PLYP-D3(BJ)": 3.42, "CCSD(T)": 3.38}], "agreement": {"margin": 0.05, "all methods": {"on_each_member's_sign": {"agree": 5, "disagree": 0}, "on_each_pair's_order": {"agree": 9, "disagree": 0, "too_close_to_tell": 1}}, "PBE0-D3(BJ) against ωB97M-V": {"on_each_member's_sign": {"agree": 5, "disagree": 0}, "on_each_pair's_order": {"agree": 9, "disagree": 0, "too_close_to_tell": 1}, "mean_difference": 0.084, "mean_absolute_difference_as_percent_of_the_mean_size": 2.6, "mean_absolute_difference_in_changes_between_members_as_percent_of_their_mean_size": 6.9}, "r²SCAN-D4 against ωB97M-V": {"on_each_member's_sign": {"agree": 5, "disagree": 0}, "on_each_pair's_order": {"agree": 9, "disagree": 0, "too_close_to_tell": 1}, "mean_difference": 0.17, "mean_absolute_difference_as_percent_of_the_mean_size": 5.2, "mean_absolute_difference_in_changes_between_members_as_percent_of_their_mean_size": 21.1}, "B2GP-PLYP-D3(BJ) against ωB97M-V": {"on_each_member's_sign": {"agree": 5, "disagree": 0}, "on_each_pair's_order": {"agree": 9, "disagree": 0, "too_close_to_tell": 1}, "mean_difference": 0.09, "mean_absolute_difference_as_percent_of_the_mean_size": 2.8, "mean_absolute_difference_in_changes_between_members_as_percent_of_their_mean_size": 9.3}, "CCSD(T) against ωB97M-V": {"on_each_member's_sign": {"agree": 5, "disagree": 0}, "on_each_pair's_order": {"agree": 9, "disagree": 0, "too_close_to_tell": 1}, "mean_difference": 0.056, "mean_absolute_difference_as_percent_of_the_mean_size": 1.7, "mean_absolute_difference_in_changes_between_members_as_percent_of_their_mean_size": 10.8}}}]}